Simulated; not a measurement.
{"material": "amorphous Ge₁₃Sb₁₁Te₇₆", "family": "selector and phase-change alloys", "design": {"base": "Te", "second": "Ge", "second_percent": 13, "third": "Sb", "third_percent": 11, "fourth": null, "fourth_percent": 0}, "nominal_atomic_percent": {"Ge": 13.0, "Sb": 11.0, "Te": 76.0}, "method": "One cell of this glass, which learned potentials quenched from the melt and DFT then relaxed. One cell's values scatter about the glass's. The melts were cooled under a load, which was chosen to bring six trial glasses near their measured densities. So fast a quench leaves more disorder than a real glass has, and the composition may really crystallise or unmix. VASP then calculated the cells in r²SCAN+rVV10 at one k-point, without spin. A cell counts as relaxed if no force is over 0.15 eV/Å. A learned potential proposes how the ions follow a strain or a field, and directions in which it slides are pinned. That can leave one cell's modulus a fifth too high. The moduli are Voigt's averages, an upper bound. Neighbours are counted within 0.4 Å of the sum of their covalent radii but not across four-membered rings, and their means are over the atoms. The mean bond length averages each kind of bond's median. The formation energy is from the elements' crystals and molecules, whose runs had their own cutoff and k-meshes, with no correction. The electrons' responses are plain r²SCAN's. The spectrum is of independent electrons on a finer mesh, with the empty bands raised by HSE06's shift. Tauc's line is fitted where α is 100,000 to 400,000 per cm. The index is at 1550 nm, from that spectrum alone. The index leaves out the defects' absorption, below the Tauc gap or under 0.25 eV in r²SCAN. A nearly gapless cell's index can be a fifth from the others'.", "check_against_measurements": {"summary": "Against measurements on chalcogenide films and glasses, this method's mean error, and its root-mean-square error in a change, were: density 3% low and 4% (32 cases, and 1 with no value); Young's modulus 14% low and 20% (32 cases); index 7% high and 11% (18 cases); dielectric constant κ 4% high and 24% (8 cases, and 2 with no value); Tauc gap 22% low and 29% (27 cases). Over amorphous materials of all sorts, they were 1% high and 2% for 50 bond lengths, and 1% high and 13% for 53 coordination numbers. Between like materials the Tauc gap did no better than predicting no change. There were too few cases to judge dielectric constant κ. No formation energy or thermal conductivity was compared.", "properties": {"density": {"bar": "met", "least_change_taken_as_resolved": "10%"}, "Young's modulus": {"bar": "missed, with an error in a change of 20%, against a bar of 13% and 44% for predicting no change", "least_change_taken_as_resolved": "22%"}, "refractive index": {"bar": "missed, with an error in a change of 11%, against a bar of 3.5% and 22% for predicting no change", "least_change_taken_as_resolved": "13%"}, "mean bond length": {"bar": "missed, with an error in a change of 2.7% among films, against a bar of 2% and 22% for predicting no change", "least_change_taken_as_resolved": "4%"}, "mean coordination number": {"bar": "missed, with an error in a change of 13% (15% among films), against a bar of 10% and 69% for predicting no change", "least_change_taken_as_resolved": "17%"}}, "failed": {"Tauc gap, between like materials": "an error in a change of 29%, against a bar of 9% and 24% for predicting no change"}}, "atoms_in_the_cell": {"Ge": 13, "Sb": 12, "Te": 77}, "density_g_per_cm3": 5.64, "youngs_modulus_gpa": 20.622, "mean_coordination": 2.667, "mean_bond_length_angstrom": 2.808, "formation_energy_ev_per_atom": 0.058, "bulk_modulus_gpa": 17.339, "shear_modulus_gpa": 7.921, "failures": [], "structure_from_the_learned_potential": {"cubic_cell_side_angstrom": 15.066, "positions_angstrom": {"Ge": [[3.346, 11.054, 13.48], [14.72, 14.043, 5.406], [14.568, 10.793, 6.035], [8.118, 8.397, 5.24], [1.894, 4.521, 3.474], [5.118, 3.403, 13.526], [11.901, 5.206, 11.494], [10.373, 8.673, 12.078], [2.676, 7.207, 6.071], [9.747, 4.888, 4.084], [1.52, 8.254, 8.219], [3.99, 3.351, 4.341], [10.369, 0.462, 14.293]], "Sb": [[13.178, 11.611, 2.312], [12.49, 7.445, 8.23], [7.346, 6.62, 12.36], [5.59, 1.847, 8.113], [3.303, 7.486, 13.15], [9.002, 11.967, 3.729], [14.413, 0.58, 8.696], [3.242, 14.676, 12.599], [12.975, 8.43, 14.737], [6.392, 5.379, 6.735], [2.4, 1.059, 1.804], [10.706, 11.976, 14.145]], "Te": [[0.468, 5.813, 5.333], [3.579, 11.217, 6.505], [2.373, 13.02, 14.888], [1.637, 9.613, 12.147], [12.518, 10.174, 12.368], [5.839, 8.177, 6.582], [6.259, 5.169, 3.901], [14.218, 9.715, 8.526], [7.798, 1.631, 11.518], [10.036, 8.31, 9.45], [7.229, 10.604, 8.927], [1.435, 1.572, 13.928], [10.71, 14.45, 12.001], [12.225, 6.693, 2.262], [11.008, 3.139, 1.324], [10.589, 0.423, 3.765], [4.574, 2.843, 1.611], [9.955, 5.075, 9.731], [4.527, 12.028, 1.99], [0.042, 6.601, 13.907], [9.336, 6.152, 1.816], [0.032, 9.963, 0.987], [0.25, 2.886, 2.336], [11.52, 14.272, 7.925], [7.737, 8.546, 2.67], [13.103, 3.116, 12.446], [13.328, 13.014, 14.761], [10.759, 6.49, 13.485], [11.391, 11.769, 9.331], [8.831, 2.542, 7.063], [5.953, 5.763, 14.63], [1.862, 9.699, 4.951], [1.573, 6.32, 10.112], [4.492, 9.283, 15.006], [8.136, 9.313, 13.278], [1.448, 2.335, 9.535], [1.213, 13.221, 11.106], [9.641, 10.386, 5.979], [5.331, 14.66, 2.144], [0.872, 13.256, 7.54], [3.466, 0.456, 9.411], [13.694, 6.968, 10.755], [3.716, 4.353, 7.009], [2.997, 10.275, 9.144], [13.913, 14.581, 11.489], [2.43, 6.396, 1.689], [12.901, 9.185, 4.604], [10.829, 10.075, 1.246], [4.168, 7.44, 3.618], [8.655, 14.256, 5.381], [13.264, 4.522, 14.877], [2.714, 0.941, 4.958], [12.62, 0.64, 0.582], [4.345, 6.206, 9.46], [5.431, 0.385, 5.554], [6.92, 12.92, 13.695], [4.937, 12.19, 11.729], [11.631, 1.892, 6.057], [12.381, 12.797, 5.695], [6.06, 3.795, 10.877], [8.095, 2.858, 4.164], [2.525, 3.979, 13.14], [9.512, 6.416, 6.182], [14.971, 7.846, 3.124], [9.219, 2.775, 14.288], [5.892, 0.318, 14.487], [12.305, 4.364, 4.233], [6.322, 11.006, 4.009], [8.935, 12.064, 10.537], [6.934, 14.674, 9.41], [10.249, 2.23, 9.82], [0.569, 13.295, 3.149], [14.558, 1.557, 5.744], [9.123, 13.831, 0.788], [12.911, 3.093, 8.729], [6.294, 12.751, 7.354], [5.304, 8.277, 11.199]]}}, "structure_relaxed_by_dft": {"cubic_cell_side_angstrom": 15.327, "positions_angstrom": {"Ge": [[3.512, 11.189, 13.645], [14.98, 14.243, 5.379], [14.785, 10.954, 6.151], [8.257, 8.531, 5.448], [1.863, 4.843, 3.365], [5.4, 3.324, 13.843], [12.224, 5.273, 11.727], [10.497, 8.701, 12.223], [2.689, 7.462, 6.137], [9.77, 4.905, 4.366], [1.48, 8.501, 8.319], [3.867, 3.678, 4.309], [10.526, 0.428, 14.607]], "Sb": [[13.384, 11.934, 2.292], [12.743, 7.63, 8.521], [7.56, 6.493, 12.547], [5.769, 1.853, 8.235], [2.91, 7.583, 13.097], [9.093, 12.113, 3.853], [14.827, 0.605, 8.878], [3.355, 14.921, 12.975], [13.083, 8.632, 15.098], [6.137, 5.673, 7.097], [2.436, 1.103, 1.764], [10.81, 12.179, 14.424]], "Te": [[0.476, 6.014, 5.354], [3.424, 11.521, 6.537], [2.486, 13.104, 15.14], [1.729, 9.989, 12.129], [12.57, 10.294, 12.651], [5.898, 8.501, 6.706], [6.131, 5.357, 4.038], [14.436, 9.959, 8.709], [8.19, 1.499, 11.727], [10.241, 8.461, 9.595], [7.328, 10.921, 9.092], [1.529, 1.592, 14.148], [10.885, 14.687, 12.318], [12.324, 6.717, 2.363], [11.316, 3.253, 1.205], [10.748, 0.32, 3.769], [4.628, 2.863, 1.645], [10.353, 5.001, 9.869], [4.656, 12.1, 1.79], [0.322, 6.91, 14.287], [9.428, 6.171, 2.097], [15.222, 10.171, 1.042], [0.389, 3.12, 2.154], [11.833, 14.434, 8.098], [7.912, 8.724, 2.867], [13.485, 3.217, 12.734], [13.43, 13.255, 15.034], [11.001, 6.546, 13.688], [11.592, 12.152, 9.742], [9.051, 2.587, 7.216], [5.968, 5.826, 14.771], [1.858, 9.877, 4.924], [1.546, 6.5, 10.181], [4.454, 9.21, 15.016], [8.177, 9.331, 13.246], [1.556, 2.375, 9.691], [1.42, 13.641, 11.261], [9.755, 10.561, 6.157], [5.249, 14.707, 2.369], [1.205, 13.463, 7.326], [3.633, 0.553, 9.658], [13.97, 7.161, 11.056], [3.598, 4.468, 6.897], [2.993, 10.474, 9.333], [14.33, 14.903, 11.613], [2.475, 6.744, 1.667], [13.028, 9.36, 4.756], [11.03, 10.213, 1.2], [4.275, 7.554, 3.7], [8.741, 14.43, 5.411], [13.449, 4.648, 15.119], [2.733, 1.301, 5.012], [12.752, 0.718, 0.653], [4.44, 5.973, 9.797], [5.435, 0.516, 5.652], [7.036, 13.32, 14.042], [5.148, 12.449, 12.033], [11.762, 1.814, 6.057], [12.682, 12.923, 5.907], [6.418, 3.631, 11.237], [8.055, 2.942, 4.545], [2.828, 3.864, 13.287], [9.541, 6.493, 6.425], [15.06, 8.05, 3.262], [9.461, 2.8, 14.468], [5.958, 0.423, 15.062], [12.325, 4.272, 4.448], [6.43, 11.139, 3.999], [8.995, 12.356, 10.737], [7.129, 14.943, 9.468], [10.65, 2.212, 10.093], [0.529, 13.451, 3.088], [14.793, 1.464, 5.637], [9.295, 14.048, 0.876], [13.289, 2.983, 8.879], [6.404, 13.013, 7.429], [5.738, 8.095, 11.048]]}}, "run_times": ["melt and quench on a learned NEP in LAMMPS, and an anneal on PET-MAD-S 1.6, 6 runs (97 to 102 atoms): 1,118 to 1,621 s each on 4 vCPUs (AMD EPYC).", "r²SCAN+rVV10 relaxation in VASP, 6 runs (97 to 102 atoms): 801 to 2,684 s each on 16 vCPUs (AMD EPYC, Intel Xeon).", "r²SCAN response to a field in VASP, with no result, 3 runs: 83 to 135 s each on 16 vCPUs (AMD EPYC, Intel Xeon).", "r²SCAN+rVV10 elastic constants in VASP, 6 runs (97 to 102 atoms): 1,393 to 2,421 s each on 16 vCPUs (AMD EPYC, Intel Xeon).", "HSE06 levels in VASP, 4 runs (97 to 102 atoms): 255 to 401 s each on 16 vCPUs (AMD EPYC, Intel Xeon).", "r²SCAN optical spectrum in VASP, 4 runs (97 to 102 atoms): 593 to 1,131 s each on 16 vCPUs (AMD EPYC, Intel Xeon).", "r²SCAN response to a field in VASP (102 atoms): 1,932 s on 16 vCPUs (AMD EPYC).", "r²SCAN+rVV10 force constants in VASP (102 atoms): 466 s on 16 vCPUs (AMD EPYC)."]}